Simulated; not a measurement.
{"formula": "Sc3Pd3In2Sn", "space_group": "Amm2", "property": "electric field gradients and quadrupole couplings", "method": {"name": "r²SCAN", "program": "our DFT code", "known_error": "In our tests on 74 crystals, 83 quadrupole couplings of various elements lay typically 10% from the measured ones, and within 25% four times in five, though small ones can be far off."}, "notes": ["The gradients are for atoms at rest. Vzz is the tensor's principal value of largest size. A coupling is the size of eQVzz/h, for the isotope's tabulated quadrupole moment Q (Stone, IAEA, INDC(NDS)-0833, 2021). A site's number counts its element's sites in the structure's order.", "Spin–orbit coupling is left out, which can move the gradients at and beside In and Sn. In our tests it moved some heavy elements' by next to nothing, and Bi's in Bi₂Se₃ by over half."], "caution": "Some of these results are doubtful; see the notes after them.", "structure": {"cell": {"a": 3.432, "b": 13.181, "c": 7.679}, "sites": [["Sc", "2a", 0, 0, 0], ["Sc", "4d", 0, 0.1993, 0.4147], ["Pd", "2a", 0, 0, 0.6027], ["Pd", "4e", 0.5, 0.1657, 0.1104], ["In", "4e", 0.5, 0.1378, 0.7487], ["Sn", "2b", 0.5, 0, 0.3325]], "relaxed_in": "r²SCAN", "starting_structure": "a guess, made by putting other elements into another crystal's structure, and relaxing or resizing it with learned potentials"}, "values": {"sites": {"Sc1": {"Vzz_1e21_V_per_m2": 1.3, "asymmetry": 0.02, "isotope": "45Sc", "quadrupole_coupling_size_MHz": 6.9, "highest_NQR_line_MHz": 1.48}, "Sc2": {"Vzz_1e21_V_per_m2": 0.87, "asymmetry": 0.39, "isotope": "45Sc", "quadrupole_coupling_size_MHz": 4.6, "highest_NQR_line_MHz": 0.971}, "Pd1": {"Vzz_1e21_V_per_m2": 7.01, "asymmetry": 0.19, "isotope": "105Pd", "quadrupole_coupling_size_MHz": 112, "highest_NQR_line_MHz": 33.3}, "Pd2": {"Vzz_1e21_V_per_m2": 14.4, "asymmetry": 0.22, "isotope": "105Pd", "quadrupole_coupling_size_MHz": 229, "highest_NQR_line_MHz": 68.1}, "In": {"Vzz_1e21_V_per_m2": 8.59, "asymmetry": 0.76, "Vzz_axis": "along a", "isotope": "115In", "quadrupole_coupling_size_MHz": 160, "highest_NQR_line_MHz": 25.4}, "Sn": {"Vzz_1e21_V_per_m2": 12.9, "asymmetry": 0.4}}}, "ground_state": {"method": "r²SCAN", "program": "our DFT code", "energy_above_hull_meV_per_atom": 0, "magnetic_order": "none"}, "notes_on_the_results": {"notes": ["By Löwdin's projections, In's p orbital along the axis of Vzz holds 0.78 electrons, and the two across it 0.92 each on average. These counts move charge from anions to cations, so they compare only between sites with like neighbours, and to about 0.03 electron. In our tests an imbalance of under 0.2 electron followed the gradient poorly.", "The gradient at Pd1 and Pd2 is what is left of large parts that cancel. In our repeats of gradients over 0.3 × 10²¹ V/m² that passed our other checks, our DFT code's and VASP's sizes differed by over a quarter at 3 of 36 sites of Pd and 12 of 55 of Pt.", "At Sc1, Sc2, Pd1, Pd2 and Sn, a coarser mesh of k-points may change the gradient by up to a quarter, or by 0.04 × 10²¹ V/m² where it is small."]}, "run_times": {"this_property": ["Our DFT code, r²SCAN single point with electric field gradients, 2 runs (9 atoms): 27 s (1,176 k-points) and 42 s (2,304 k-points) on 16 vCPUs (AMD EPYC).", "Our DFT code, r²SCAN single point (9 atoms, 528 k-points): 55 s on 4 vCPUs (AMD EPYC).", "Together these used 22 vCPU-minutes."]}}